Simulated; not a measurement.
{"formula": "Ra2Ca2Bi2S", "space_group": "I4/mmm", "property": "relaxed structure and formation energy", "method": {"name": "r²SCAN+rVV10", "program": "our DFT code", "known_error": "On compounds with a large volume per atom in our tests, it missed measured formation enthalpies by 0.06 eV per atom and volumes by 1.7% on average."}, "notes": ["A learned potential took the relaxation's first steps, and DFT finished it. No distortion of lower symmetry was looked for, except any that an order of spins or orbitals brings, so the crystal may be unstable against one.", "The values with spin–orbit coupling rest on a further run, with no atom moved. All the others leave it out. In our tests on six compounds, our DFT code and VASP differed by 0.01 eV per atom on average in the coupling's effect on the formation energy.", "The hull is built from a list of measured and predicted phases of these elements, in the same method. Most of those were relaxed by a learned potential and then loosely by DFT, which in a few left the potential's cell as it was.", "Without spin–orbit coupling, which lowers free atoms of Tl, Pb, Bi and Po, the cohesive energy is too high.", "The formation energy is relative to bcc Ra, fcc Ca, rhombohedral Bi and orthorhombic S₈.", "Our list of phases has no other structure of this formula, so none was compared.", "Nearly all the compounds of Ra from which the hull is built are copies of like elements' compounds, so a missing competing phase is likelier than usual.", "Radium has no stable isotope, so this crystal is radioactive.", "Its two gaps alone don't show whether spin–orbit coupling has inverted the bands.", "Without spin–orbit coupling, the gap in r²SCAN+rVV10 of a compound of Pb, Bi or Po can be far wider than the real one, as it is in PbTe and Bi₂Te₃.", "With spin–orbit coupling a gap in r²SCAN+rVV10 is usually too narrow, unless the bands are inverted, so it needn't be nearer the real one than the gap without."], "values": {"formation_energy_eV_per_atom": -1.507, "energy_above_hull_meV_per_atom": 0, "cohesive_energy_eV_per_atom": 3.79, "band_gap_eV": 0.8, "gap_is_direct": true, "least_direct_gap_eV": 0.8, "density_g_per_cm3": 6.22, "volume_Å3_per_atom": 37.43, "magnetic_order": "none", "formation_energy_with_spin_orbit_eV_per_atom": -1.494, "band_gap_with_spin_orbit_eV": 0.26, "least_direct_gap_with_spin_orbit_eV": 0.26, "dimensions_of_bonding": 3, "is_polar": false, "nearest_neighbours_Å": {"Ca–S": 2.65, "Ra–S": 3.22, "Ca–Bi": 3.51}, "neighbours": {"Ra": "1 S at 3.22 Å and 5 Bi (1 at 3.78 and 4 at 3.86 Å)", "Ca": "2 S at 2.65 Å (180° apart) and 4 Bi at 3.51 Å", "Bi": "4 Ca at 3.51 Å and 5 Ra (1 at 3.78 and 4 at 3.86 Å)", "S": "4 Ca at 2.65 Å and 2 Ra at 3.22 Å [SCa₄Ra₂ octahedron]"}, "shortest_distances_of_other_pairs_Å": {"Ca–Ca": 3.75}, "lowest_mixture_of_other_formulas": [{"formula": "Ra2CaBi2", "space_group": "Cmc2_1", "share_of_atoms": 0.714, "formation_energy_eV_per_atom": -1.069, "structure_is_by_analogy": true}, {"formula": "CaS", "space_group": "Fm-3m", "share_of_atoms": 0.286, "formation_energy_eV_per_atom": -2.485, "structure_is_from": "the Materials Project"}], "energy_above_that_mixture_meV_per_atom": -33}, "structure": {"cell": {"a": 5.306, "c": 18.61}, "sites": [["Ra", "4e", 0, 0, 0.1733], ["Ca", "4c", 0, 0.5, 0], ["Bi", "4e", 0, 0, 0.3762], ["S", "2a", 0, 0, 0]], "relaxed_in": "r²SCAN+rVV10", "before_relaxation": {"source": "a guess, made by putting other elements into another crystal's structure, with its cell estimated from like compounds, by learned potentials and a fit to DFT's volumes", "space_group": "I4/mmm", "cell": {"a": 5.392, "c": 18.75}, "sites": [["Ra", "4e", 0, 0, 0.1732], ["Ca", "4c", 0, 0.5, 0], ["Bi", "4e", 0, 0, 0.3789], ["S", "2a", 0, 0, 0]]}}, "notes_on_the_results": {"notes": ["The relaxed crystal is itself among the listed phases, one built by analogy with a form of Ba₂Ca₂Bi₂S.", "No moments survive from a start with parallel spins.", "The band gap is direct, at the zone-boundary point k = (0, 0, 1). Here k is in the reciprocal axes of the conventional cell."]}, "run_times": {"relaxation_and_ground_state": ["The learned potential PET-MAD, first guess at the structure, which DFT may not use (7 atoms): 14 s on 4 vCPUs (AMD EPYC).", "Our DFT code, r²SCAN+rVV10 single point, 2 runs (7 atoms): 23 s (75 k-points) and 52 s (36 k-points, spin-polarised) on 4 vCPUs (Intel Xeon).", "Our DFT code, r²SCAN+rVV10 relaxation (7 atoms, 64 k-points, 8 steps): 2.4 min on 4 vCPUs (Intel Xeon).", "Our DFT code, r²SCAN+rVV10 relaxation (7 atoms, 147 k-points, 2 steps): 22 s on 16 vCPUs (Intel Xeon).", "Our DFT code, r²SCAN+rVV10 single point with band energies, 2 runs (7 atoms, 100 k-points): 25 s (bands at 3 k-points) and 37 s (bands at 59 k-points) on 4 vCPUs (Intel Xeon).", "Our DFT code, r²SCAN+rVV10+SOC single point with band energies, 2 runs (7 atoms, 75 k-points): 20 s (bands at 9 k-points) and 66 s (with a search for the band edges over many further k-points) on 16 vCPUs (Intel Xeon).", "Together these used 49 vCPU-minutes."]}}